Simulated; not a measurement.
{"material": "amorphous Al₅₈Hf₄₂ oxide", "family": "amorphous high-κ oxides", "design": {"base": "Al", "second": "Hf", "second_percent": 42, "third": null, "third_percent": 0, "fourth": null, "fourth_percent": 0, "nitrogen": 0}, "nominal_atomic_percent": {"Al": 21.4, "Hf": 15.5, "O": 63.1}, "method": "The learned potential PET-MAD-S 1.6 cooled 6 melts of about 102 atoms (starting temperature 3900 to 4500 K) at 86 to 99 K/ps, with its pressure corrected to DFT's, to 45% of their starting temperature, and then to 300 K in a few ps. r²SCAN+rVV10 then relaxed each glass's atoms and volume at 0 K. Springs kept the hot anions from pairing. So fast a quench leaves more disorder than a real glass has, and the composition may really crystallise or unmix. VASP then calculated the cells in r²SCAN+rVV10 at one k-point, without spin. A cell counts as relaxed if no force is over 0.15 eV/Å. A learned potential proposes how the ions follow a strain or a field, and directions in which it slides are pinned. That can leave one cell's modulus a fifth too high. The moduli are Voigt's averages, an upper bound. Neighbours are counted within 1.32 times the cation's usual distance to its three nearest anions, and their means are over the cations. The mean bond length averages each kind of bond's median. The formation energy is from the elements' crystals and molecules, whose runs had their own cutoff and k-meshes, with no correction. The electrons' responses are plain r²SCAN's. The spectrum is of independent electrons on a finer mesh, with the empty bands raised by HSE06's shift. Tauc's line is fitted where α is 30,000 to 200,000 per cm, and no gap is given where it ends well below the cells' lowest transitions. The index is at 633 nm, from ε∞ in a finite field, with that spectrum's dispersion.", "check_against_measurements": {"summary": "Against measurements on dense films and bulk glasses of oxides and oxynitrides, this method's mean error, and its root-mean-square error in a change, were: density 1% low and 5% (45 cases); Young's modulus 18% low and 21% (29 cases); index 1% high and 3% (34 cases); dielectric constant κ 3% low and 37% (76 cases); Tauc gap 13% low and 23% (31 cases, and 1 with no value). Over amorphous materials of all sorts, they were 1% high and 2% for 50 bond lengths, and 1% high and 13% for 53 coordination numbers. No formation energy or thermal conductivity was compared.", "properties": {"density": {"bar": "met", "least_change_taken_as_resolved": "12%"}, "Young's modulus": {"bar": "missed, with an error in a change of 21% (23% among films), against a bar of 11% and 64% for predicting no change", "least_change_taken_as_resolved": "26%"}, "refractive index": {"bar": "missed, with an error in a change of 4.1% among films, against a bar of 3.5% and 19% for predicting no change", "least_change_taken_as_resolved": "7%"}, "dielectric constant κ": {"bar": "missed, with an error in a change of 37% (45% among films), against a bar of 15% and 90% for predicting no change", "least_change_taken_as_resolved": "57%"}, "Tauc gap": {"bar": "missed, with an error in a change of 23%, against a bar of 9% and 39% for predicting no change", "least_change_taken_as_resolved": "26%"}, "mean bond length": {"bar": "missed, with an error in a change of 2.7% among films, against a bar of 2% and 22% for predicting no change", "least_change_taken_as_resolved": "4%"}, "mean coordination number": {"bar": "missed, with an error in a change of 13% (15% among films), against a bar of 10% and 69% for predicting no change", "least_change_taken_as_resolved": "17%"}}}, "density_g_per_cm3": {"mean": 6.39, "standard_error": 0.042, "cells": 6}, "youngs_modulus_gpa": {"mean": 170.347, "standard_error": 5.801, "cells": 6}, "refractive_index": {"mean": 1.888, "standard_error": 0.005, "cells": 4}, "static_dielectric_constant": {"mean": 13.4, "standard_error": 0.358, "cells": 4}, "tauc_gap_ev": {"mean": 5.727, "standard_error": 0.02, "cells": 4}, "mean_coordination": {"mean": 5.423, "standard_error": 0.054, "cells": 6}, "mean_bond_length_angstrom": {"mean": 1.959, "standard_error": 0.005, "cells": 6}, "formation_energy_ev_per_atom": {"mean": -3.453, "standard_error": 0.004, "cells": 6}, "reuss_lower_bound_on_youngs_modulus_gpa": 159.232, "neighbours": {"Al": {"O": {"number": 4.674, "median_distance_angstrom": 1.816}}, "Hf": {"O": {"number": 6.463, "median_distance_angstrom": 2.103}}, "O": {"Al": {"number": 1.59, "median_distance_angstrom": 1.816}, "Hf": {"number": 1.582, "median_distance_angstrom": 2.103}}}, "spectrum": {"note": "Near and below the gap it includes the defect states that so fast a quench leaves.", "photon_energy_ev": [4.7, 5.2, 5.7, 6.2, 6.7, 7.2, 7.7, 8.2, 8.7], "epsilon_2": [0.0, 0.0, 0.023, 0.216, 0.738, 1.619, 2.503, 3.113, 3.459]}, "notes_on_the_results": {"remarks": ["HSE06's highest filled and lowest empty levels at Γ, which may be a defect's, lie 5.48, 5.35, 5.36, 5.69 eV apart in the cells. It puts the six levels on each side of the gap 1.15 eV further apart, on average, than r²SCAN does.", "Tauc's line is fitted to the cells' mean r²SCAN spectrum of independent electrons, raised by that much, where α is 30,000 to 200,000 cm⁻¹. α first reaches 10,000 cm⁻¹ at 5.95 eV and 100,000 cm⁻¹ at 6.70 eV.", "The cells' own indices are 1.880, 1.882, 1.894, 1.898, and those cells' mean density is 6.405 g/cm³."]}, "run_times": ["melt and quench on the learned potential PET-MAD-S 1.6 (with VASP's single points, to correct its pressure), 6 runs (100 to 103 atoms): 4,979 to 7,519 s each on 4 vCPUs (AMD EPYC, Intel Xeon).", "r²SCAN+rVV10 relaxation in VASP, 6 runs (100 to 103 atoms): 258 to 501 s each on 16 vCPUs (AMD EPYC, Intel Xeon).", "r²SCAN response to a field in VASP, 4 runs (103 atoms): 669 to 1,270 s each on 16 vCPUs (AMD EPYC, Intel Xeon).", "r²SCAN+rVV10 force constants in VASP, 4 runs (103 atoms): 448 to 1,754 s each on 16 vCPUs (AMD EPYC, Intel Xeon).", "r²SCAN+rVV10 elastic constants in VASP, 6 runs (100 to 103 atoms): 654 to 1,549 s each on 16 vCPUs (AMD EPYC, Intel Xeon).", "HSE06 levels in VASP, 4 runs (103 atoms): 117 to 196 s each on 16 vCPUs (AMD EPYC, Intel Xeon).", "r²SCAN optical spectrum in VASP, 4 runs (103 atoms): 422 to 688 s each on 16 vCPUs (AMD EPYC, Intel Xeon)."]}